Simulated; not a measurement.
{"formula": "CaCuCrSe3", "space_group": "P2_1/m", "property": "orbital make-up of the electronic states", "method": {"name": "r²SCAN, with Löwdin's projections of the states", "program": "our DFT code", "known_error": "In our tests on 61 crystals, our DFT code and VASP agreed within 0.05 eV on a centre and 1 point on a share nine times in ten, but another choice of orbitals often changes a share by 10 to 60% of itself, and typically moves a centre by 0.1 eV, or by 0.3 for an early metal's d and 0.7 for a metal's p."}, "notes": ["Our DFT code projects the states on free atoms' orbitals, made orthogonal by Löwdin's method, and our own script averages over energy, so counts and shares are approximate.", "A shell's centre is the mean energy of the middle 80% of its filled states, over all its element's atoms, and its marks are the means around their 10% and 90% points. Its count includes its share of the bonds, so a formally empty shell has one too.", "Energies are from the valence-band top, and states are counted down to −12 eV, or −17 for Cr 3d and Se 4p. A shell may have gaps between its marks, so its centre is a mean and needn't be a level. Weight in a distant band can pull a mark far out, and the centre too.", "The shares of the highest filled and the lowest empty state are means over any states that are degenerate with them. Those within 0.3 eV can differ, since a flatter band nearby can outweigh that state.", "The rest of the states lies in shells that aren't named, such as most elements' outer s, or in no orbital, as between the atoms. Most metals' empty p shells aren't projected on, so their neighbours' counts and shares take in part of that weight.", "The empty d shell of Ca is projected on for the shares, and not for the counts.", "The d shell of Ca is wide enough to take in part of the neighbours' states, so its weight in the filled states can be too high.", "These states are calculated without spin–orbit coupling, which would split Se 4p.", "The remaining notes are on the crystal's structure and ground state.", "r²SCAN can choose the wrong magnetic order, or give one to a crystal that really has none."], "caution": "The crystal's structure or ground state is in some doubt; see the notes after the results.", "structure": {"cell": {"a": 7.676, "b": 3.832, "c": 8.618, "beta": 104}, "sites": [["Ca", "2e", 0.1946, 0.25, 0.2567], ["Cu", "2e", 0.0769, 0.25, 0.5842], ["Cr", "2e", 0.6682, 0.25, 0.1569], ["Se", "2e", 0.1137, 0.25, 0.8715], ["Se", "2e", 0.5588, 0.25, 0.854], ["Se", "2e", 0.7426, 0.25, 0.4675]], "relaxed_in": "r²SCAN", "starting_structure": "a calculated one from the Open Quantum Materials Database"}, "values": {"filled_shells": {"Cu 3d": {"electrons_per_atom": 9.8, "centre_eV": -2.53, "lower_mark_eV": -4.1, "upper_mark_eV": -1.2}, "Cr 3d": {"electrons_per_atom": 4.7, "centre_eV": -2.94, "lower_mark_eV": -5.3, "upper_mark_eV": -1.7}, "Se 4p": {"electrons_per_atom": 4.9, "centre_eV": -3.61, "lower_mark_eV": -5.5, "upper_mark_eV": -1.3}}, "shares_within_0.3_eV_of_the_valence_band_top_percent": {"Se 4p": 56, "Cu 3d": 35, "Ca 3d": 4, "Cr 3d": 3, "the rest": 2}, "shares_within_0.3_eV_of_the_conduction_band_bottom_percent": {"Cr 3d": 54, "Se 4p": 28, "Ca 3d": 6, "Cu 3d": 1, "the rest": 11}, "shares_of_the_highest_filled_state_percent": {"Se 4p": 60, "Cu 3d": 33, "Ca 3d": 4, "Cr 3d": 3, "the rest": 1}, "shares_of_the_lowest_empty_state_percent": {"Cr 3d": 60, "Se 4p": 22, "Ca 3d": 3, "Cu 3d": 1, "the rest": 15}}, "ground_state": {"method": "r²SCAN", "program": "our DFT code", "energy_above_hull_meV_per_atom": 64, "magnetic_order": "antiferromagnetic"}, "notes_on_the_results": {"notes": ["The remaining notes are on the crystal's structure and ground state.", "Calculated moments can open a gap as narrow as this crystal's in one that is really a metal, as r²SCAN's do in TaSe₂, though a real gap may also be wider."]}, "run_times": {"this_property": ["Our DFT code, r²SCAN single point with density of states, 2 runs (24 atoms, 96 k-points, 480-point k-mesh for the density of states, spin-polarised): 5.1 to 7.6 min each on 16 vCPUs (AMD EPYC).", "Of these, the runs added for the analysis of the shells (methods run: r²SCAN) used 82 vCPU-minutes.", "Of these, the runs added for the analysis of the band edges (methods run: r²SCAN) used 2.0 vCPU-hours.", "A calculation may also rest on runs that weren't added for it."]}}